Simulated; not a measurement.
{"formula": "Sr3FeRhO7", "space_group": "I4mm", "property": "band gap", "method": {"name": "HSE06, without phonons or spin–orbit coupling", "program": "dft", "known_error": "In our tests HSE06 left no gap in two magnets that are measured to have one of about 1 eV or more."}, "notes": ["The calculation keeps the crystal's symmetry, so it could miss a gap that needs orbitals or charges to order, or atoms to pair.", "Spin–orbit coupling, which is left out, can open a gap in a partly filled 4d or 5d shell.", "An atomic sphere holds only a third to three quarters of a 4d or 5d ion's spin.", "The remaining notes are on the crystal's structure and ground state.", "r²SCAN+U can choose the wrong magnetic order, or give one to a crystal that really has none."], "caution": "Some of these results are doubtful; see the notes after them.", "structure": {"cell": {"a": 3.863, "c": 20.643}, "sites": [["Sr", "2a", 0, 0, 0], ["Sr", "2a", 0, 0, 0.1782], ["Sr", "2a", 0, 0, 0.3703], ["Fe", "2a", 0, 0, 0.5841], ["Rh", "2a", 0, 0, 0.7803], ["O", "2a", 0, 0, 0.4884], ["O", "2a", 0, 0, 0.6839], ["O", "2a", 0, 0, 0.8792], ["O", "4b", 0, 0.5, 0.0871], ["O", "4b", 0, 0.5, 0.2811]], "relaxed_in": "r²SCAN+U (U = 2.5 eV on Fe)", "starting_structure": "a calculated one, made by putting other elements into a structure from the Materials Project or the Crystallography Open Database and relaxing it with the learned potential PET-OMat"}, "values": {"band_gap_eV": 0.0, "sizes_of_the_largest_moments_within_atomic_spheres_μB": {"Fe": 3.64, "Rh": 0.71, "O": 0.22}}, "ground_state": {"method": "r²SCAN+U", "program": "dft", "energy_above_hull_meV_per_atom": 21, "band_gap_eV": 0.0, "magnetic_order": "antiferromagnetic", "kind_of_order_is_decided_in_this_method": false}, "notes_on_the_results": {"notes": ["Those differ slightly, which adds to the error of any difference between the runs, and can by itself fail a check.", "The remaining notes are on the crystal's structure and ground state.", "The magnetic order is undecided, since the lowest states are too close to rank with confidence.", "The crystal comes out as a metal with its U, which suits insulators: a U favours moments, and an order of charges or orbitals that would open a gap can be missed.", "The ground state leaves out spin–orbit coupling, which is strong on Rh, and can change or remove the moments, and with them the order and any gap."]}, "run_times": {"this_property": ["HSE06 single point with band energies, 2 runs (24 atoms, 50 k-points, bands at 8 k-points, spin-polarised): 2.0 to 2.4 min each on 16 vCPUs (AMD EPYC).", "PBEsol+U single point, 3 runs (24 atoms, 16 k-points, spin-polarised): 15 s each on 4 vCPUs (AMD EPYC), summing to 45 s.", "PBEsol+U search for the lowest filling of the orbitals (24 atoms, 16 k-points, spin-polarised, light settings): 2.7 min on 4 vCPUs (AMD EPYC).", "PBEsol+U single point (24 atoms, 16 k-points, spin-polarised): 28 s on 4 vCPUs (AMD EPYC).", "Together these used 86 vCPU-minutes."]}}